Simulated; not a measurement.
{"formula": "LaCoIrP2", "space_group": "I-4m2", "property": "Bader charges", "method": {"name": "r²SCAN, with Bader's analysis of the density", "program": "our DFT code", "known_error": "In our tests on over 100 crystals, our DFT code's and VASP's mean charges of an element differed by 0.01 e in the median, and by about 0.3 e at most, in perchlorates, where our DFT code's match a calculation with all the electrons."}, "notes": ["A Bader charge is not an oxidation state: in a salt it's usually smaller, and in an alloy it also counts how the atoms share the space.", "Our own script averages the atoms' charges, and gives any maximum of the density on a bond between two like atoms of a non-metal or metalloid to those atoms.", "Electrons between the atoms, as in an electride, count as an atom's unless the density has a maximum there.", "The values leave out spin–orbit coupling.", "The remaining notes are on the crystal's structure and ground state.", "r²SCAN puts the magnetic metals Cr, Fe and Co too low in energy beside many of their compounds, so one that has been made can seem unstable, most of all where that element is among its competing phases."], "caution": "The crystal's structure or ground state is in some doubt; see the notes after the results.", "structure": {"cell": {"a": 3.816, "c": 11.749}, "sites": [["La", "2a", 0, 0, 0], ["Co", "2c", 0, 0.5, 0.25], ["Ir", "2d", 0, 0.5, 0.75], ["P", "4e", 0, 0, 0.3584]], "relaxed_in": "r²SCAN", "starting_structure": "a calculated one from the Alexandria database"}, "values": {"mean_charges_e": {"La": 1.52, "Co": 0.24, "Ir": -0.61, "P": -0.58}, "mean_basin_volumes_Å3": {"La": 21.4, "Co": 11.1, "Ir": 18.3, "P": 17.3}}, "ground_state": {"method": "r²SCAN", "program": "our DFT code", "energy_above_hull_meV_per_atom": 70, "magnetic_order": "antiferromagnetic", "kind_of_order_is_decided_in_this_method": false}, "notes_on_the_results": {"notes": ["The remaining notes are on the crystal's structure and ground state.", "The magnetic order is undecided, since the lowest states are too close to rank with confidence. Only some starts reach its moments, and DFT often gives such a metal moments that the real one lacks, so this one's may not be real."]}, "run_times": {"this_property": ["Our DFT code, r²SCAN single point with Bader charges (10 atoms, 588 k-points, spin-polarised): 63 s on 16 vCPUs (AMD EPYC)."]}}